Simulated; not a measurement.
{"formula": "Al2O3", "space_group": "R-3c", "property": "sound speeds, the Debye temperature, and rough estimates of the thermal conductivity", "method": {"name": "Christoffel's equation for sound, starting from the crystal as relaxed in r²SCAN", "program": "VASP 6.6.1", "run_in": "r²SCAN", "by_quantity": ["Debye temperature, longitudinal speed of sound, transverse speed of sound: r²SCAN, from the elastic constants"], "in_general": "The elastic constants, from strained cells in the ground state's own method, give the speeds and the Debye temperature. Cahill's model gives the conductivity of a glass, and Slack's formula a rough one for the crystal, with no scattering calculated and the anharmonicity guessed from Poisson's ratio. In our test on 51 measured crystals, with r²SCAN's elastic constants, Slack's was typically off by a factor of 2.6, either way. The ground state's own program gives the stresses. Our own scripts fit the elastic constants to them, and apply the published formulas."}, "values": {"longitudinal_sound_speed_of_a_polycrystal_in_km/s": 11.0, "shear_sound_speed_of_a_polycrystal_in_km/s": 6.48, "Debye_mean_of_the_sound_speeds_in_km/s": 7.17, "highest_sound_speed_in_any_direction_in_km/s": 11.37, "lowest_sound_speed_in_any_direction_in_km/s": 5.9, "acoustic_impedance_of_a_polycrystal_in_MRayl": 43.9, "Debye_temperature_from_the_elastic_constants_in_K": 1046, "least_lattice_thermal_conductivity_at_300_K_by_Cahill's_model_in_W/(m_K)": 1.8, "lattice_thermal_conductivity_at_300_K_by_Slack's_formula_in_W/(m_K)": 54.4}, "structure": {"cell": {"a": 4.755, "c": 12.987}, "sites": [["Al", "12c", 0, 0, 0.1482], ["O", "18e", 0.3063, 0, 0.25]], "relaxed_in": "r²SCAN", "starting_structure": "a measured one from the Crystallography Open Database"}, "notes_on_the_results": {"notes": ["Sound, from the elastic constants by VASP's r²SCAN: in a polycrystal 11.00 km/s lengthwise and 6.48 in shear, from a bulk modulus of 259 GPa, a shear modulus of 168 GPa and a density of 3.99 g/cm³. Its acoustic impedance is 43.9 MRayl.", "The three waves' speeds in km/s are 11.26, 6.80 and 5.90 along a; 11.29, 6.20 and 6.20 along c. Over all directions they range from 5.90 to 11.37.", "Debye temperature: 1046 K, from a mean speed of 7.17 km/s, which is over the single crystal's directions and weights the slowest waves most.", "Cahill's model gives 1.80 W/(m K) at 300 K for the conductivity that its lattice would have as a glass, which is roughly the least that it could have.", "Slack's formula gives 54 W/(m K) at 300 K, for 10 atoms in the primitive cell and a Grüneisen parameter of 1.43, which is only guessed from Poisson's ratio, 0.23. No scattering of phonons was calculated."]}, "run_times": {"this_calculation": ["The learned potential PET-OMat, finite-difference Hessian to precondition DFT's relaxation, 4 runs (10 atoms): 9 to 10 s each on 4 vCPUs (AMD EPYC), summing to 38 s.", "VASP, r²SCAN relaxation in a fixed cell for the elastic constants, 4 runs (10 atoms, 6×6×6 k-mesh, 3 steps): 2.5 to 3.4 min each on 16 vCPUs, summing to 11 min.", "Together these used 3.0 vCPU-hours."]}}